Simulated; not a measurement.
{"material": "amorphous Y₀.₆Dy₀.₄O₁.₅ on 4H-SiC", "family": "amorphous insulators on GaN and silicon carbide", "design": {"channel": "4H-SiC", "host": "Y", "guest": "Dy", "share": 0.4, "nitrogen": 0}, "what": "one periodic stack of partly crystallised Y₀.₆Dy₀.₄O₁.₅ and 4H-SiC(0001), with two interfaces", "formula": "Dy15Y23C120H24O69Si120", "method": "Quenched from the melt with the learned potential PET-MAD, and partly relaxed in r²SCAN (our DFT code) with the channel's inner planes held. The barriers use this stack's line-up, HSE06 edges for the channel, and dielectric-dependent PBE0 edges for the vibrating glass. The channel is two mirrored halves, whose backs are capped with hydrogen and face each other across a gap.", "check_against_measurements": {"summary": "Barriers for holes were compared with 18 photoemission values from three groups, mostly of simple oxides on GaN. A change of insulator within one group's values was 0.63 eV off, against 1.03 eV for predicting no change, but among the metal oxides alone it was hardly better than predicting no change. Barriers for electrons failed the same check (1.6 eV off, no better than no change), and oxynitrides, the interface's own dipole and the other properties are unchecked.", "properties": {"barrier for holes": {"bar": "missed, with an error in a change of 0.63 eV, where 0.5 was allowed and predicting no change gives 1.03", "least_change_taken_as_resolved": "0.65 eV"}}, "failed": {"barrier for electrons": "an error in a change of 1.63 eV, against a bar of 0.50 and 1.60 for predicting no change"}}, "known_limit": "Against 12 measured cases on GaN and SiC, ten of this method's conduction edges were within about 0.8 eV, as often high as low. MgO's was about 3 eV too low, and that of an oxide of Al and Ti 1.5 eV too high. So a change in the barrier for electrons between insulators was no better than predicting none. Where our DFT code holds a lanthanide's 4f shell in the core, it uses pslibrary's PAW files with an added f projector. That projector was set by agreement with VASP, so a repeat in VASP isn't wholly independent.", "caveats": ["The learned potential treated Dy as Y. DFT has Dy with its 4f shell in the core, so the edges leave out any 4f levels.", "By our own rule, a cell is partly crystallised if its cations' strongest Bragg peak is over half a perfect crystal's. Glassy ones have 0.15 to 0.4 of it, and some lie between.", "The hybrid's gaps of these glasses can miss those of real films by about 2 eV either way. Silica's is 9.9 eV against a measured 8.9 (Afanas'ev and Stesmans, 2000), and MgO's barriers on GaN are 2.3 eV for holes and 0.1 for electrons, against a measured 1.2 and 2.8 (Supardan and colleagues, 2019)."], "caution": "Some of these results are doubtful; see the notes after them.", "quench_ps": 13.8, "partly_crystallised": true, "strongest_bragg_peak_of_the_cations": 0.685, "barriers_ev": {"electrons": -0.552, "holes": 2.912}, "r2scan_gap_at_one_k_point_ev": 2.536, "largest_force_left_ev_angstrom": 0.092, "structure_from_learned_potential": {"lattice_angstrom": [[9.228, 5.328, 0.0], [-9.228, 5.328, 0.0], [0.0, 0.0, 45.259]], "sites_fractional": [["Si", 0.0021, 0.5004, 0.6048], ["Si", 0.1597, 0.8259, 0.6045], ["Si", 0.001, 0.9953, 0.6045], ["Si", 0.1686, 0.3314, 0.6066], ["Si", 0.3316, 0.6668, 0.605], ["Si", 0.332, 0.1647, 0.6052], ["Si", 0.4965, 0.4958, 0.6058], ["Si", 0.6647, 0.8337, 0.6066], ["Si", 0.5, 0.0032, 0.607], ["Si", 0.6673, 0.3347, 0.6072], ["Si", 0.8295, 0.664, 0.6067], ["Si", 0.8338, 0.1667, 0.6067], ["C", 0.1665, 0.665, 0.5904], ["C", 0.3306, 0.9968, 0.5923], ["C", 0.1663, 0.1657, 0.5915], ["C", 0.3323, 0.499, 0.5919], ["C", 0.4998, 0.8354, 0.5925], ["C", 0.4998, 0.3316, 0.592], ["C", 0.6636, 0.6655, 0.5927], ["C", 0.8329, 0.9991, 0.5925], ["C", 0.6674, 0.1677, 0.5926], ["C", 0.8332, 0.4998, 0.5922], ["C", 0.9953, 0.8278, 0.5907], ["C", 0.0012, 0.3316, 0.5925], ["Si", 0.1666, 0.6664, 0.5494], ["Si", 0.3331, 0.9994, 0.5502], ["Si", 0.1667, 0.1669, 0.5499], ["Si", 0.333, 0.4996, 0.5501], ["Si", 0.5002, 0.834, 0.5503], ["Si", 0.5002, 0.3331, 0.5501], ["Si", 0.6662, 0.6666, 0.5504], ["Si", 0.8329, 0.9998, 0.5503], ["Si", 0.6668, 0.1669, 0.5505], ["Si", 0.8331, 0.5, 0.5503], ["Si", 0.9987, 0.8319, 0.5496], ["Si", 0.0002, 0.3327, 0.5503], ["C", 0.1667, 0.5, 0.5361], ["C", 0.3333, 0.8333, 0.5361], ["C", 0.1667, 1.0, 0.5361], ["C", 0.3333, 0.3333, 0.5361], ["C", 0.5, 0.6667, 0.5361], ["C", 0.5, 0.1667, 0.5361], ["C", 0.6667, 0.5, 0.5361], ["C", 0.8333, 0.8333, 0.5361], ["C", 0.6667, 1.0, 0.5361], ["C", 0.8333, 0.3333, 0.5361], ["C", 0.0, 0.6667, 0.5361], ["C", 0.0, 0.1667, 0.5361], ["Si", 0.1667, 0.5, 0.4942], ["Si", 0.3333, 0.8333, 0.4942], ["Si", 0.1667, 1.0, 0.4942], ["Si", 0.3333, 0.3333, 0.4942], ["Si", 0.5, 0.6667, 0.4942], ["Si", 0.5, 0.1667, 0.4942], ["Si", 0.6667, 0.5, 0.4942], ["Si", 0.8333, 0.8333, 0.4942], ["Si", 0.6667, 1.0, 0.4942], ["Si", 0.8333, 0.3333, 0.4942], ["Si", 0.0, 0.6667, 0.4942], ["Si", 0.0, 0.1667, 0.4942], ["C", 0.1667, 0.6667, 0.4803], ["C", 0.3333, 0.0, 0.4803], ["C", 0.1667, 0.1667, 0.4803], ["C", 0.3333, 0.5, 0.4803], ["C", 0.5, 0.8333, 0.4803], ["C", 0.5, 0.3333, 0.4803], ["C", 0.6667, 0.6667, 0.4803], ["C", 0.8333, 0.0, 0.4803], ["C", 0.6667, 0.1667, 0.4803], ["C", 0.8333, 0.5, 0.4803], ["C", 0.0, 0.8333, 0.4803], ["C", 0.0, 0.3333, 0.4803], ["Si", 0.1667, 0.6667, 0.4386], ["Si", 0.3333, 0.0, 0.4386], ["Si", 0.1667, 0.1667, 0.4386], ["Si", 0.3333, 0.5, 0.4386], ["Si", 0.5, 0.8333, 0.4386], ["Si", 0.5, 0.3333, 0.4386], ["Si", 0.6667, 0.6667, 0.4386], ["Si", 0.8333, 0.0, 0.4386], ["Si", 0.6667, 0.1667, 0.4386], ["Si", 0.8333, 0.5, 0.4386], ["Si", 0.0, 0.8333, 0.4386], ["Si", 0.0, 0.3333, 0.4386], ["C", 1.0, 0.5, 0.4248], ["C", 0.1667, 0.8333, 0.4248], ["C", 0.0, 0.0, 0.4248], ["C", 0.1667, 0.3333, 0.4248], ["C", 0.3333, 0.6667, 0.4248], ["C", 0.3333, 0.1667, 0.4248], ["C", 0.5, 0.5, 0.4248], ["C", 0.6667, 0.8333, 0.4248], ["C", 0.5, 1.0, 0.4248], ["C", 0.6667, 0.3333, 0.4248], ["C", 0.8333, 0.6667, 0.4248], ["C", 0.8333, 0.1667, 0.4248], ["Si", 1.0, 0.5, 0.383], ["Si", 0.1667, 0.8333, 0.383], ["Si", 0.0, 0.0, 0.383], ["Si", 0.1667, 0.3333, 0.383], ["Si", 0.3333, 0.6667, 0.383], ["Si", 0.3333, 0.1667, 0.383], ["Si", 0.5, 0.5, 0.383], ["Si", 0.6667, 0.8333, 0.383], ["Si", 0.5, 1.0, 0.383], ["Si", 0.6667, 0.3333, 0.383], ["Si", 0.8333, 0.6667, 0.383], ["Si", 0.8333, 0.1667, 0.383], ["C", 0.1667, 0.6667, 0.369], ["C", 0.3333, 0.0, 0.369], ["C", 0.1667, 0.1667, 0.369], ["C", 0.3333, 0.5, 0.369], ["C", 0.5, 0.8333, 0.369], ["C", 0.5, 0.3333, 0.369], ["C", 0.6667, 0.6667, 0.369], ["C", 0.8333, 0.0, 0.369], ["C", 0.6667, 0.1667, 0.369], ["C", 0.8333, 0.5, 0.369], ["C", 0.0, 0.8333, 0.369], ["C", 0.0, 0.3333, 0.369], ["H", 0.1667, 0.6667, 0.3454], ["H", 0.3333, 0.0, 0.3454], ["H", 0.1667, 0.1667, 0.3454], ["H", 0.3333, 0.5, 0.3454], ["H", 0.5, 0.8333, 0.3454], ["H", 0.5, 0.3333, 0.3454], ["H", 0.6667, 0.6667, 0.3454], ["H", 0.8333, 0.0, 0.3454], ["H", 0.6667, 0.1667, 0.3454], ["H", 0.8333, 0.5, 0.3454], ["H", 0.0, 0.8333, 0.3454], ["H", 0.0, 0.3333, 0.3454], ["Si", 0.9999, 0.5036, 0.0005], ["Si", 0.17, 0.8355, 0.9991], ["Si", 0.9947, 0.0003, 0.9995], ["Si", 0.1728, 0.3348, 0.9986], ["Si", 0.3317, 0.6663, 0.9993], ["Si", 0.3307, 0.1635, 0.9999], ["Si", 0.5042, 0.5058, 0.0004], ["Si", 0.6667, 0.8372, 0.0004], ["Si", 0.5062, 0.0028, 0.9994], ["Si", 0.6637, 0.3328, 0.0004], ["Si", 0.8338, 0.6665, 0.9987], ["Si", 0.8394, 0.176, 0.0001], ["C", 0.1675, 0.669, 0.0137], ["C", 0.3368, 0.0008, 0.0133], ["C", 0.1652, 0.166, 0.0134], ["C", 0.3354, 0.5022, 0.0135], ["C", 0.4984, 0.8327, 0.0137], ["C", 0.4967, 0.3338, 0.0136], ["C", 0.6706, 0.6713, 0.0137], ["C", 0.8321, 0.0039, 0.0141], ["C", 0.669, 0.169, 0.0141], ["C", 0.8323, 0.5009, 0.0139], ["C", 0.001, 0.8342, 0.0126], ["C", 0.0074, 0.3395, 0.0135], ["Si", 0.1669, 0.6673, 0.0555], ["Si", 0.334, 0.0001, 0.0553], ["Si", 0.1663, 0.1667, 0.0553], ["Si", 0.3334, 0.5003, 0.0554], ["Si", 0.4995, 0.8331, 0.0555], ["Si", 0.4991, 0.3332, 0.0555], ["Si", 0.6677, 0.6676, 0.0555], ["Si", 0.8331, 0.0007, 0.0556], ["Si", 0.6669, 0.1668, 0.0556], ["Si", 0.8332, 0.5004, 0.0555], ["Si", 0.0001, 0.8332, 0.055], ["Si", 0.0016, 0.3344, 0.0554], ["C", 0.1667, 0.5, 0.0694], ["C", 0.3333, 0.8333, 0.0694], ["C", 0.1667, 1.0, 0.0694], ["C", 0.3333, 0.3333, 0.0694], ["C", 0.5, 0.6667, 0.0694], ["C", 0.5, 0.1667, 0.0694], ["C", 0.6667, 0.5, 0.0694], ["C", 0.8333, 0.8333, 0.0694], ["C", 0.6667, 1.0, 0.0694], ["C", 0.8333, 0.3333, 0.0694], ["C", 0.0, 0.6667, 0.0694], ["C", 0.0, 0.1667, 0.0694], ["Si", 0.1667, 0.5, 0.1113], ["Si", 0.3333, 0.8333, 0.1113], ["Si", 0.1667, 1.0, 0.1113], ["Si", 0.3333, 0.3333, 0.1113], ["Si", 0.5, 0.6667, 0.1113], ["Si", 0.5, 0.1667, 0.1113], ["Si", 0.6667, 0.5, 0.1113], ["Si", 0.8333, 0.8333, 0.1113], ["Si", 0.6667, 1.0, 0.1113], ["Si", 0.8333, 0.3333, 0.1113], ["Si", 0.0, 0.6667, 0.1113], ["Si", 0.0, 0.1667, 0.1113], ["C", 0.1667, 0.6667, 0.1252], ["C", 0.3333, 0.0, 0.1252], ["C", 0.1667, 0.1667, 0.1252], ["C", 0.3333, 0.5, 0.1252], ["C", 0.5, 0.8333, 0.1252], ["C", 0.5, 0.3333, 0.1252], ["C", 0.6667, 0.6667, 0.1252], ["C", 0.8333, 0.0, 0.1252], ["C", 0.6667, 0.1667, 0.1252], ["C", 0.8333, 0.5, 0.1252], ["C", 0.0, 0.8333, 0.1252], ["C", 0.0, 0.3333, 0.1252], ["Si", 0.1667, 0.6667, 0.1669], ["Si", 0.3333, 0.0, 0.1669], ["Si", 0.1667, 0.1667, 0.1669], ["Si", 0.3333, 0.5, 0.1669], ["Si", 0.5, 0.8333, 0.1669], ["Si", 0.5, 0.3333, 0.1669], ["Si", 0.6667, 0.6667, 0.1669], ["Si", 0.8333, 0.0, 0.1669], ["Si", 0.6667, 0.1667, 0.1669], ["Si", 0.8333, 0.5, 0.1669], ["Si", 0.0, 0.8333, 0.1669], ["Si", 0.0, 0.3333, 0.1669], ["C", 1.0, 0.5, 0.1807], ["C", 0.1667, 0.8333, 0.1807], ["C", 0.0, 0.0, 0.1807], ["C", 0.1667, 0.3333, 0.1807], ["C", 0.3333, 0.6667, 0.1807], ["C", 0.3333, 0.1667, 0.1807], ["C", 0.5, 0.5, 0.1807], ["C", 0.6667, 0.8333, 0.1807], ["C", 0.5, 1.0, 0.1807], ["C", 0.6667, 0.3333, 0.1807], ["C", 0.8333, 0.6667, 0.1807], ["C", 0.8333, 0.1667, 0.1807], ["Si", 1.0, 0.5, 0.2225], ["Si", 0.1667, 0.8333, 0.2225], ["Si", 0.0, 0.0, 0.2225], ["Si", 0.1667, 0.3333, 0.2225], ["Si", 0.3333, 0.6667, 0.2225], ["Si", 0.3333, 0.1667, 0.2225], ["Si", 0.5, 0.5, 0.2225], ["Si", 0.6667, 0.8333, 0.2225], ["Si", 0.5, 1.0, 0.2225], ["Si", 0.6667, 0.3333, 0.2225], ["Si", 0.8333, 0.6667, 0.2225], ["Si", 0.8333, 0.1667, 0.2225], ["C", 0.1667, 0.6667, 0.2365], ["C", 0.3333, 0.0, 0.2365], ["C", 0.1667, 0.1667, 0.2365], ["C", 0.3333, 0.5, 0.2365], ["C", 0.5, 0.8333, 0.2365], ["C", 0.5, 0.3333, 0.2365], ["C", 0.6667, 0.6667, 0.2365], ["C", 0.8333, 0.0, 0.2365], ["C", 0.6667, 0.1667, 0.2365], ["C", 0.8333, 0.5, 0.2365], ["C", 0.0, 0.8333, 0.2365], ["C", 0.0, 0.3333, 0.2365], ["H", 0.1667, 0.6667, 0.2601], ["H", 0.3333, 0.0, 0.2601], ["H", 0.1667, 0.1667, 0.2601], ["H", 0.3333, 0.5, 0.2601], ["H", 0.5, 0.8333, 0.2601], ["H", 0.5, 0.3333, 0.2601], ["H", 0.6667, 0.6667, 0.2601], ["H", 0.8333, 0.0, 0.2601], ["H", 0.6667, 0.1667, 0.2601], ["H", 0.8333, 0.5, 0.2601], ["H", 0.0, 0.8333, 0.2601], ["H", 0.0, 0.3333, 0.2601], ["O", 0.9808, 0.9958, 0.9637], ["O", 0.7606, 0.6179, 0.7738], ["Dy", 0.3922, 0.3128, 0.7998], ["O", 0.1757, 0.3747, 0.715], ["O", 0.5563, 0.477, 0.707], ["O", 0.3319, 0.7213, 0.8336], ["Y", 0.6544, 0.9874, 0.7429], ["O", 0.9967, 0.5108, 0.964], ["Y", 0.1351, 0.4753, 0.9353], ["O", 0.1826, 0.3359, 0.6434], ["O", 0.9295, 0.6241, 0.7271], ["O", 0.9355, 0.3851, 0.9082], ["O", 0.797, 0.6291, 0.8981], ["Y", 0.8985, 0.126, 0.7998], ["O", 0.8765, 0.907, 0.7917], ["O", 0.0184, 0.5711, 0.8392], ["O", 0.5029, 0.0126, 0.6434], ["Y", 0.8741, 0.0113, 0.6715], ["O", 0.6011, 0.3331, 0.7801], ["O", 0.6473, 0.9848, 0.8009], ["O", 0.3169, 0.66, 0.9627], ["O", 0.9095, 0.1365, 0.7481], ["O", 0.6537, 0.3311, 0.965], ["Y", 0.7003, 0.4571, 0.738], ["Dy", 0.101, 0.9451, 0.8002], ["O", 0.6617, 0.9948, 0.6951], ["O", 0.3951, 0.2882, 0.85], ["O", 0.73, 0.6123, 0.8337], ["O", 0.259, 0.6546, 0.8983], ["O", 0.6191, 0.768, 0.7511], ["Y", 0.3558, 0.8425, 0.9327], ["O", 0.098, 0.1068, 0.6914], ["Y", 0.8017, 0.4759, 0.8084], ["Dy", 0.4016, 0.3409, 0.9342], ["Y", 0.1534, 0.1907, 0.8575], ["O", 0.1825, 0.8434, 0.9625], ["O", 0.1718, 0.4063, 0.8525], ["Y", 0.4448, 0.149, 0.745], ["O", 0.0086, 0.9846, 0.6401], ["Dy", 0.6777, 0.6929, 0.9325], ["Y", 0.9787, 0.3736, 0.738], ["O", 0.5571, 0.0044, 0.901], ["O", 0.3374, 0.081, 0.7905], ["O", 0.722, 0.3355, 0.8488], ["Y", 0.4229, 0.1184, 0.8835], ["O", 0.615, 0.7754, 0.8498], ["Y", 0.1692, 0.4871, 0.6722], ["Y", 0.1319, 0.9886, 0.9351], ["Y", 0.4086, 0.9239, 0.8011], ["O", 0.8188, 0.6564, 0.6433], ["Y", 0.1705, 0.7646, 0.7421], ["O", 0.6709, 0.3383, 0.6433], ["O", 0.1914, 0.5712, 0.7545], ["O", 0.1357, 0.1755, 0.8067], ["Dy", 0.1909, 0.9827, 0.6712], ["O", 0.8293, 0.8124, 0.6967], ["O", 0.8355, 0.1649, 0.6434], ["O", 0.6642, 0.8426, 0.9639], ["O", 0.3264, 0.1629, 0.6414], ["Dy", 0.1884, 0.7754, 0.8607], ["O", 0.6819, 0.239, 0.7286], ["O", 0.1924, 0.342, 0.9619], ["O", 0.2441, 0.9151, 0.9019], ["O", 0.3499, 0.3078, 0.751], ["O", 0.3257, 0.6682, 0.641], ["Y", 0.6418, 0.7207, 0.8003], ["O", 0.8526, 0.1949, 0.9645], ["Dy", 0.7056, 0.2151, 0.6755], ["O", 0.0982, 0.9378, 0.7483], ["O", 0.7818, 0.8979, 0.9042], ["Dy", 0.6355, 0.9845, 0.8561], ["Dy", 0.3898, 0.5406, 0.7399], ["O", 0.5695, 0.3162, 0.9085], ["Y", 0.4371, 0.8356, 0.6748], ["O", 0.9349, 0.4087, 0.6927], ["Dy", 0.174, 0.5498, 0.8042], ["Y", 0.7242, 0.0314, 0.9349], ["Y", 0.3802, 0.5977, 0.8668], ["Dy", 0.8578, 0.8015, 0.7438], ["O", 0.1675, 0.7721, 0.7934], ["O", 0.5147, 0.5204, 0.9642], ["O", 0.8841, 0.1287, 0.8502], ["Y", 0.9667, 0.6284, 0.6734], ["O", 0.0685, 0.9234, 0.8504], ["O", 0.4153, 0.6337, 0.6941], ["O", 0.8258, 0.6563, 0.962], ["O", 0.9428, 0.3662, 0.7911], ["O", 0.4884, 0.5353, 0.9011], ["Dy", 0.8358, 0.8049, 0.8658], ["Y", 0.1299, 0.1614, 0.7362], ["O", 0.2063, 0.7773, 0.6935], ["O", 0.664, 0.8366, 0.6435], ["Y", 0.6334, 0.6546, 0.6731], ["O", 0.1381, 0.8084, 0.6402], ["O", 0.4234, 0.9905, 0.8472], ["Y", 0.9358, 0.3621, 0.8619], ["O", 0.5198, 0.9982, 0.9633], ["O", 0.2334, 0.173, 0.9028], ["O", 0.407, 0.5365, 0.7939], ["O", 0.4899, 0.4844, 0.6422], ["Dy", 0.3584, 0.3176, 0.6766], ["O", 0.0158, 0.509, 0.6407], ["Dy", 0.8058, 0.4617, 0.9335], ["O", 0.372, 0.1394, 0.7002], ["O", 0.3157, 0.1504, 0.9633], ["O", 0.4239, 0.9302, 0.7495], ["Dy", 0.6176, 0.4538, 0.8697]]}, "structure_after_r2scan": {"lattice_angstrom": [[9.228, 5.328, 0.0], [-9.228, 5.328, 0.0], [0.0, 0.0, 45.259]], "sites_fractional": [["Si", 0.0023, 0.5, 0.6048], ["Si", 0.1601, 0.8257, 0.6044], ["Si", 0.002, 0.9952, 0.6044], ["Si", 0.169, 0.3312, 0.6064], ["Si", 0.3315, 0.6657, 0.6049], ["Si", 0.3323, 0.1646, 0.6048], ["Si", 0.4971, 0.4956, 0.6056], ["Si", 0.6651, 0.8331, 0.6066], ["Si", 0.4997, 0.0023, 0.6069], ["Si", 0.667, 0.3339, 0.607], ["Si", 0.8303, 0.6636, 0.6063], ["Si", 0.8338, 0.1666, 0.6067], ["C", 0.1666, 0.6647, 0.5904], ["C", 0.3308, 0.9966, 0.5923], ["C", 0.1665, 0.1655, 0.5914], ["C", 0.3327, 0.4987, 0.5918], ["C", 0.4998, 0.8345, 0.5926], ["C", 0.5, 0.3314, 0.5919], ["C", 0.6642, 0.6652, 0.5927], ["C", 0.8335, 0.999, 0.5928], ["C", 0.6672, 0.1669, 0.5927], ["C", 0.8334, 0.4991, 0.5923], ["C", 0.9959, 0.828, 0.5907], ["C", 0.0011, 0.3314, 0.5926], ["Si", 0.1666, 0.6663, 0.5494], ["Si", 0.333, 0.9992, 0.5502], ["Si", 0.1667, 0.1668, 0.5498], ["Si", 0.333, 0.4995, 0.55], ["Si", 0.5001, 0.8338, 0.5504], ["Si", 0.5002, 0.333, 0.5501], ["Si", 0.6663, 0.6665, 0.5504], ["Si", 0.833, 0.9998, 0.5504], ["Si", 0.6668, 0.1668, 0.5505], ["Si", 0.8332, 0.4998, 0.5503], ["Si", 0.9988, 0.8318, 0.5496], ["Si", 0.0002, 0.3327, 0.5503], ["C", 0.1667, 0.5, 0.5361], ["C", 0.3333, 0.8333, 0.5361], ["C", 0.1667, 1.0, 0.5361], ["C", 0.3333, 0.3333, 0.5361], ["C", 0.5, 0.6667, 0.5361], ["C", 0.5, 0.1667, 0.5361], ["C", 0.6667, 0.5, 0.5361], ["C", 0.8333, 0.8333, 0.5361], ["C", 0.6667, 1.0, 0.5361], ["C", 0.8333, 0.3333, 0.5361], ["C", 0.0, 0.6667, 0.5361], ["C", 0.0, 0.1667, 0.5361], ["Si", 0.1667, 0.5, 0.4942], ["Si", 0.3333, 0.8333, 0.4942], ["Si", 0.1667, 1.0, 0.4942], ["Si", 0.3333, 0.3333, 0.4942], ["Si", 0.5, 0.6667, 0.4942], ["Si", 0.5, 0.1667, 0.4942], ["Si", 0.6667, 0.5, 0.4942], ["Si", 0.8333, 0.8333, 0.4942], ["Si", 0.6667, 1.0, 0.4942], ["Si", 0.8333, 0.3333, 0.4942], ["Si", 0.0, 0.6667, 0.4942], ["Si", 0.0, 0.1667, 0.4942], ["C", 0.1667, 0.6667, 0.4803], ["C", 0.3333, 0.0, 0.4803], ["C", 0.1667, 0.1667, 0.4803], ["C", 0.3333, 0.5, 0.4803], ["C", 0.5, 0.8333, 0.4803], ["C", 0.5, 0.3333, 0.4803], ["C", 0.6667, 0.6667, 0.4803], ["C", 0.8333, 0.0, 0.4803], ["C", 0.6667, 0.1667, 0.4803], ["C", 0.8333, 0.5, 0.4803], ["C", 0.0, 0.8333, 0.4803], ["C", 0.0, 0.3333, 0.4803], ["Si", 0.1667, 0.6667, 0.4386], ["Si", 0.3333, 0.0, 0.4386], ["Si", 0.1667, 0.1667, 0.4386], ["Si", 0.3333, 0.5, 0.4386], ["Si", 0.5, 0.8333, 0.4386], ["Si", 0.5, 0.3333, 0.4386], ["Si", 0.6667, 0.6667, 0.4386], ["Si", 0.8333, 0.0, 0.4386], ["Si", 0.6667, 0.1667, 0.4386], ["Si", 0.8333, 0.5, 0.4386], ["Si", 0.0, 0.8333, 0.4386], ["Si", 0.0, 0.3333, 0.4386], ["C", 1.0, 0.5, 0.4248], ["C", 0.1667, 0.8333, 0.4248], ["C", 0.0, 0.0, 0.4248], ["C", 0.1667, 0.3333, 0.4248], ["C", 0.3333, 0.6667, 0.4248], ["C", 0.3333, 0.1667, 0.4248], ["C", 0.5, 0.5, 0.4248], ["C", 0.6667, 0.8333, 0.4248], ["C", 0.5, 1.0, 0.4248], ["C", 0.6667, 0.3333, 0.4248], ["C", 0.8333, 0.6667, 0.4248], ["C", 0.8333, 0.1667, 0.4248], ["Si", 1.0, 0.5, 0.383], ["Si", 0.1667, 0.8333, 0.383], ["Si", 0.0, 0.0, 0.383], ["Si", 0.1667, 0.3333, 0.383], ["Si", 0.3333, 0.6667, 0.383], ["Si", 0.3333, 0.1667, 0.383], ["Si", 0.5, 0.5, 0.383], ["Si", 0.6667, 0.8333, 0.383], ["Si", 0.5, 1.0, 0.383], ["Si", 0.6667, 0.3333, 0.383], ["Si", 0.8333, 0.6667, 0.383], ["Si", 0.8333, 0.1667, 0.383], ["C", 0.1667, 0.6667, 0.369], ["C", 0.3333, 0.0, 0.369], ["C", 0.1667, 0.1667, 0.369], ["C", 0.3333, 0.5, 0.369], ["C", 0.5, 0.8333, 0.369], ["C", 0.5, 0.3333, 0.369], ["C", 0.6667, 0.6667, 0.369], ["C", 0.8333, 0.0, 0.369], ["C", 0.6667, 0.1667, 0.369], ["C", 0.8333, 0.5, 0.369], ["C", 0.0, 0.8333, 0.369], ["C", 0.0, 0.3333, 0.369], ["H", 0.1667, 0.6667, 0.3454], ["H", 0.3333, 0.0, 0.3454], ["H", 0.1667, 0.1667, 0.3454], ["H", 0.3333, 0.5, 0.3454], ["H", 0.5, 0.8333, 0.3454], ["H", 0.5, 0.3333, 0.3454], ["H", 0.6667, 0.6667, 0.3454], ["H", 0.8333, 0.0, 0.3454], ["H", 0.6667, 0.1667, 0.3454], ["H", 0.8333, 0.5, 0.3454], ["H", 0.0, 0.8333, 0.3454], ["H", 0.0, 0.3333, 0.3454], ["Si", 0.9992, 0.5024, 0.0005], ["Si", 0.1689, 0.8349, 0.9992], ["Si", 0.9936, 0.999, 0.9995], ["Si", 0.172, 0.3334, 0.9989], ["Si", 0.3307, 0.6655, 0.9995], ["Si", 0.3298, 0.1627, 0.0002], ["Si", 0.5032, 0.5059, 0.0003], ["Si", 0.6656, 0.836, 0.0003], ["Si", 0.5052, 0.002, 0.9994], ["Si", 0.6618, 0.3322, 0.0001], ["Si", 0.8336, 0.6655, 0.9988], ["Si", 0.838, 0.1752, 0.0], ["C", 0.1663, 0.6683, 0.0136], ["C", 0.3362, 0.0002, 0.0133], ["C", 0.1641, 0.1645, 0.0134], ["C", 0.3347, 0.5018, 0.0135], ["C", 0.4979, 0.8321, 0.0135], ["C", 0.496, 0.3337, 0.0135], ["C", 0.6703, 0.6707, 0.0136], ["C", 0.8312, 0.0032, 0.0138], ["C", 0.6679, 0.169, 0.0138], ["C", 0.8313, 0.4994, 0.0136], ["C", 0.0003, 0.8335, 0.0126], ["C", 0.0063, 0.3382, 0.0134], ["Si", 0.1666, 0.6671, 0.0555], ["Si", 0.334, 0.9999, 0.0553], ["Si", 0.166, 0.1664, 0.0553], ["Si", 0.3333, 0.5002, 0.0554], ["Si", 0.4993, 0.8328, 0.0554], ["Si", 0.4988, 0.3331, 0.0554], ["Si", 0.6676, 0.6675, 0.0555], ["Si", 0.8328, 0.0006, 0.0555], ["Si", 0.6667, 0.1668, 0.0555], ["Si", 0.8329, 0.4999, 0.0555], ["Si", 0.9999, 0.833, 0.055], ["Si", 0.0015, 0.3342, 0.0554], ["C", 0.1667, 0.5, 0.0694], ["C", 0.3333, 0.8333, 0.0694], ["C", 0.1667, 1.0, 0.0694], ["C", 0.3333, 0.3333, 0.0694], ["C", 0.5, 0.6667, 0.0694], ["C", 0.5, 0.1667, 0.0694], ["C", 0.6667, 0.5, 0.0694], ["C", 0.8333, 0.8333, 0.0694], ["C", 0.6667, 1.0, 0.0694], ["C", 0.8333, 0.3333, 0.0694], ["C", 0.0, 0.6667, 0.0694], ["C", 0.0, 0.1667, 0.0694], ["Si", 0.1667, 0.5, 0.1113], ["Si", 0.3333, 0.8333, 0.1113], ["Si", 0.1667, 1.0, 0.1113], ["Si", 0.3333, 0.3333, 0.1113], ["Si", 0.5, 0.6667, 0.1113], ["Si", 0.5, 0.1667, 0.1113], ["Si", 0.6667, 0.5, 0.1113], ["Si", 0.8333, 0.8333, 0.1113], ["Si", 0.6667, 1.0, 0.1113], ["Si", 0.8333, 0.3333, 0.1113], ["Si", 0.0, 0.6667, 0.1113], ["Si", 0.0, 0.1667, 0.1113], ["C", 0.1667, 0.6667, 0.1252], ["C", 0.3333, 0.0, 0.1252], ["C", 0.1667, 0.1667, 0.1252], ["C", 0.3333, 0.5, 0.1252], ["C", 0.5, 0.8333, 0.1252], ["C", 0.5, 0.3333, 0.1252], ["C", 0.6667, 0.6667, 0.1252], ["C", 0.8333, 0.0, 0.1252], ["C", 0.6667, 0.1667, 0.1252], ["C", 0.8333, 0.5, 0.1252], ["C", 0.0, 0.8333, 0.1252], ["C", 0.0, 0.3333, 0.1252], ["Si", 0.1667, 0.6667, 0.1669], ["Si", 0.3333, 0.0, 0.1669], ["Si", 0.1667, 0.1667, 0.1669], ["Si", 0.3333, 0.5, 0.1669], ["Si", 0.5, 0.8333, 0.1669], ["Si", 0.5, 0.3333, 0.1669], ["Si", 0.6667, 0.6667, 0.1669], ["Si", 0.8333, 0.0, 0.1669], ["Si", 0.6667, 0.1667, 0.1669], ["Si", 0.8333, 0.5, 0.1669], ["Si", 0.0, 0.8333, 0.1669], ["Si", 0.0, 0.3333, 0.1669], ["C", 1.0, 0.5, 0.1807], ["C", 0.1667, 0.8333, 0.1807], ["C", 0.0, 0.0, 0.1807], ["C", 0.1667, 0.3333, 0.1807], ["C", 0.3333, 0.6667, 0.1807], ["C", 0.3333, 0.1667, 0.1807], ["C", 0.5, 0.5, 0.1807], ["C", 0.6667, 0.8333, 0.1807], ["C", 0.5, 1.0, 0.1807], ["C", 0.6667, 0.3333, 0.1807], ["C", 0.8333, 0.6667, 0.1807], ["C", 0.8333, 0.1667, 0.1807], ["Si", 1.0, 0.5, 0.2225], ["Si", 0.1667, 0.8333, 0.2225], ["Si", 0.0, 0.0, 0.2225], ["Si", 0.1667, 0.3333, 0.2225], ["Si", 0.3333, 0.6667, 0.2225], ["Si", 0.3333, 0.1667, 0.2225], ["Si", 0.5, 0.5, 0.2225], ["Si", 0.6667, 0.8333, 0.2225], ["Si", 0.5, 1.0, 0.2225], ["Si", 0.6667, 0.3333, 0.2225], ["Si", 0.8333, 0.6667, 0.2225], ["Si", 0.8333, 0.1667, 0.2225], ["C", 0.1667, 0.6667, 0.2365], ["C", 0.3333, 0.0, 0.2365], ["C", 0.1667, 0.1667, 0.2365], ["C", 0.3333, 0.5, 0.2365], ["C", 0.5, 0.8333, 0.2365], ["C", 0.5, 0.3333, 0.2365], ["C", 0.6667, 0.6667, 0.2365], ["C", 0.8333, 0.0, 0.2365], ["C", 0.6667, 0.1667, 0.2365], ["C", 0.8333, 0.5, 0.2365], ["C", 0.0, 0.8333, 0.2365], ["C", 0.0, 0.3333, 0.2365], ["H", 0.1667, 0.6667, 0.2601], ["H", 0.3333, 0.0, 0.2601], ["H", 0.1667, 0.1667, 0.2601], ["H", 0.3333, 0.5, 0.2601], ["H", 0.5, 0.8333, 0.2601], ["H", 0.5, 0.3333, 0.2601], ["H", 0.6667, 0.6667, 0.2601], ["H", 0.8333, 0.0, 0.2601], ["H", 0.6667, 0.1667, 0.2601], ["H", 0.8333, 0.5, 0.2601], ["H", 0.0, 0.8333, 0.2601], ["H", 0.0, 0.3333, 0.2601], ["O", 0.9786, 0.9924, 0.9636], ["O", 0.7641, 0.6171, 0.7736], ["Dy", 0.3929, 0.3129, 0.7993], ["O", 0.1735, 0.3754, 0.7158], ["O", 0.5663, 0.4747, 0.7057], ["O", 0.3366, 0.721, 0.8337], ["Y", 0.6573, 0.9872, 0.7424], ["O", 0.997, 0.508, 0.9638], ["Y", 0.1374, 0.4723, 0.9359], ["O", 0.1825, 0.3347, 0.6433], ["O", 0.9335, 0.6275, 0.7271], ["O", 0.9389, 0.3836, 0.908], ["O", 0.8017, 0.6289, 0.898], ["Y", 0.9002, 0.1257, 0.7999], ["O", 0.8789, 0.9072, 0.7918], ["O", 0.0211, 0.5722, 0.839], ["O", 0.5023, 0.0107, 0.6435], ["Y", 0.8781, 0.0134, 0.671], ["O", 0.601, 0.3332, 0.7797], ["O", 0.6499, 0.9839, 0.801], ["O", 0.3149, 0.6584, 0.9627], ["O", 0.9103, 0.135, 0.7481], ["O", 0.6477, 0.3322, 0.9644], ["Y", 0.706, 0.4565, 0.7376], ["Dy", 0.1033, 0.9452, 0.8003], ["O", 0.6629, 0.9928, 0.695], ["O", 0.3983, 0.2913, 0.8495], ["O", 0.7336, 0.6122, 0.8335], ["O", 0.2604, 0.655, 0.8976], ["O", 0.6234, 0.7678, 0.7508], ["Y", 0.3536, 0.841, 0.9334], ["O", 0.106, 0.1118, 0.6911], ["Y", 0.8023, 0.4741, 0.8084], ["Dy", 0.413, 0.3389, 0.9348], ["Y", 0.1574, 0.191, 0.8575], ["O", 0.1809, 0.8435, 0.9625], ["O", 0.1731, 0.4056, 0.8518], ["Y", 0.448, 0.1497, 0.7446], ["O", 0.0116, 0.9853, 0.6402], ["Dy", 0.6819, 0.6927, 0.933], ["Y", 0.9801, 0.3731, 0.7379], ["O", 0.5564, 0.9987, 0.9004], ["O", 0.3392, 0.0816, 0.7903], ["O", 0.7243, 0.3355, 0.8485], ["Y", 0.4247, 0.1163, 0.8833], ["O", 0.6194, 0.7737, 0.8498], ["Y", 0.1693, 0.4855, 0.6719], ["Y", 0.1336, 0.9916, 0.9356], ["Y", 0.412, 0.9255, 0.801], ["O", 0.8209, 0.6568, 0.6431], ["Y", 0.174, 0.7657, 0.7418], ["O", 0.6696, 0.337, 0.6432], ["O", 0.1936, 0.5729, 0.7547], ["O", 0.1382, 0.175, 0.8063], ["Dy", 0.1949, 0.9842, 0.6707], ["O", 0.8359, 0.8158, 0.6964], ["O", 0.8347, 0.1649, 0.6435], ["O", 0.6627, 0.8404, 0.9636], ["O", 0.3278, 0.1627, 0.6412], ["Dy", 0.1941, 0.7751, 0.8611], ["O", 0.6847, 0.2365, 0.729], ["O", 0.1921, 0.3393, 0.9622], ["O", 0.245, 0.9152, 0.902], ["O", 0.3506, 0.3076, 0.7501], ["O", 0.3255, 0.665, 0.6411], ["Y", 0.6454, 0.7205, 0.8002], ["O", 0.8492, 0.1943, 0.9643], ["Dy", 0.7013, 0.2114, 0.6751], ["O", 0.1009, 0.9388, 0.7485], ["O", 0.7843, 0.8967, 0.904], ["Dy", 0.6385, 0.9817, 0.8561], ["Dy", 0.3879, 0.5399, 0.7401], ["O", 0.5754, 0.3136, 0.9078], ["Y", 0.4393, 0.8324, 0.6743], ["O", 0.9321, 0.4072, 0.693], ["Dy", 0.1746, 0.5522, 0.8043], ["Y", 0.723, 0.0289, 0.9352], ["Y", 0.3817, 0.5951, 0.8669], ["Dy", 0.8605, 0.8003, 0.7437], ["O", 0.1721, 0.7725, 0.7935], ["O", 0.5148, 0.5216, 0.964], ["O", 0.8838, 0.1292, 0.8498], ["Y", 0.9681, 0.6288, 0.6729], ["O", 0.0725, 0.9264, 0.8503], ["O", 0.418, 0.6295, 0.694], ["O", 0.8268, 0.654, 0.9619], ["O", 0.9448, 0.3665, 0.7907], ["O", 0.4933, 0.534, 0.9008], ["Dy", 0.8389, 0.8028, 0.866], ["Y", 0.1299, 0.161, 0.7359], ["O", 0.2088, 0.7729, 0.6935], ["O", 0.665, 0.8361, 0.6436], ["Y", 0.6384, 0.6551, 0.6727], ["O", 0.1397, 0.8081, 0.6403], ["O", 0.4229, 0.9877, 0.847], ["Y", 0.9387, 0.3628, 0.8618], ["O", 0.5189, 0.9973, 0.9631], ["O", 0.2392, 0.1768, 0.9027], ["O", 0.4103, 0.5367, 0.7931], ["O", 0.4919, 0.4856, 0.642], ["Dy", 0.3659, 0.3179, 0.6757], ["O", 0.0159, 0.5076, 0.6409], ["Dy", 0.8095, 0.4604, 0.9338], ["O", 0.382, 0.1383, 0.6991], ["O", 0.3156, 0.1492, 0.9635], ["O", 0.427, 0.9315, 0.7496], ["Dy", 0.6204, 0.454, 0.8698]]}, "definitions": "The barrier for holes is the channel's valence edge less the insulator's, and that for electrons is the insulator's conduction edge less the channel's. By our own rule, the glass's valence edge passes over one filled level for every 20 anions, which in oxides usually puts it 0.2 to 0.7 eV under the highest, and with nitrogen can put it further. Its conduction edge passes over up to as many empty levels that are spread over fewer than ten atoms.", "notes_on_the_results": {"caveats": ["Half or more of this design's stacks partly crystallised, so its mean barriers aren't those of a wholly amorphous insulator."]}, "run_times": ["r²SCAN and HSE06 on the channel's crystal in our DFT code (8 atoms): 8 s on 16 vCPUs (Intel Xeon).", "melt, quench and vibrations of the glass with PET-MAD, 6 runs (100 atoms): 1,323 to 1,391 s each on 4 vCPUs (AMD EPYC, Intel Xeon).", "r²SCAN relaxation of the glass in our DFT code, 6 runs (100 atoms): 88 to 778 s each on 16 vCPUs (AMD EPYC, Intel Xeon).", "levels of the glass in our DFT code, once with HSE06 and twice with dielectric-dependent PBE0, 6 runs (100 atoms): 237 to 447 s each on 16 vCPUs (AMD EPYC, Intel Xeon).", "melt and quench of the insulator on the channel with PET-MAD, 10 runs (275 atoms): 742 to 2,177 s each on 16 vCPUs (AMD EPYC, Intel Xeon).", "r²SCAN relaxation of the stack in our DFT code, 10 runs (371 atoms): 262 to 1,004 s each on 16 vCPUs (AMD EPYC, Intel Xeon)."]}